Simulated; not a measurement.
{"formula": "Rb4InSbBr12", "space_group": "P4/mmm", "property": "refractive index and optical absorption", "method": {"name": "r²SCAN+rVV10 by independent particles, moved to HSE06's gap, without excitons, local fields, phonons or spin–orbit coupling", "program": "dft", "known_error": "In our tests on 54 crystals with direct gaps over 1.2 eV, it missed the refractive index measured below the gap by 3% on average, while Abbe numbers were about a quarter too high, and absorption near the edge was often only half the measured."}, "notes": ["The onsets share the error of HSE06's gap. In our tests on 31 oxides and halides of Zn, Cd, Ga, In, Ge, Sn or Sb, HSE06's gap was nearly always narrower than the measured one, by 0.55 eV on average."], "caution": "Some of these results are doubtful; see the notes after them.", "values": {"refractive_index_at_long_wavelengths": 2.01, "electronic_permittivity": 4.04, "refractive_index_at_589_nm": 1.63, "refractive_index_at_589_nm_by_polarisation": {"across c": 1.64, "along c": 1.61}, "birefringence_at_long_wavelengths": 0.032, "birefringence_at_589_nm": 0.029, "abbe_number": null, "onset_of_direct_absorption_at_1_per_μm_eV": 1.43, "onset_above_band_gap_eV": 0.44, "onset_of_direct_absorption_at_10_per_μm_eV": 1.97, "direct_absorption_at_589_nm_per_μm": 16, "efficiency_of_an_ideal_solar_cell_0.5_μm_thick_by_direct_absorption_percent": 20.0}, "structure": {"cell": {"a": 7.537, "c": 10.445}, "sites": [["Rb", "4i", 0, 0.5, 0.2267], ["In", "1a", 0, 0, 0], ["Sb", "1d", 0.5, 0.5, 0.5], ["Br", "2g", 0, 0, 0.2589], ["Br", "2h", 0.5, 0.5, 0.2538], ["Br", "4j", 0.2505, 0.2505, 0], ["Br", "4k", 0.2578, 0.2578, 0.5]], "relaxed_in": "r²SCAN+rVV10", "starting_structure": "a guess, made by putting other elements into another crystal's structure, and relaxing or resizing it with learned potentials"}, "ground_state": {"method": "r²SCAN+rVV10", "program": "dft", "energy_above_hull_meV_per_atom": 0, "magnetic_order": "none"}, "notes_on_the_results": {"notes": ["Every transition is moved up by 0.62 eV, which makes the least direct gap 0.99 eV, as in HSE06. That is also its band gap. The calculated cell is nearly 4 copies of a smaller one, whose bands it folds together, so the least direct gap here may be an indirect gap of that smaller cell.", "The transition across r²SCAN+rVV10's least direct gap, at Γ in this cell's folded zone, is forbidden or nearly so: its Kane energy 2|p|²/m is under 0.01 eV. No transition at that point up to 3.0 eV higher has a mean Kane energy of 1 eV.", "Direct absorption that is under 1 per μm, but can still matter in a thick piece, begins at the least direct gap of 0.99 eV.", "Some polarisation reaches 1 per μm at 1.41 eV, and at 1.56 eV all of them do, a spread of 0.14 eV. By axis, it is first reached at 1.41 eV across c and 1.56 eV along c.", "Up to 8 eV, the mean ε₂, smoothed by 0.1 eV, has peaks of 2.5 at 2.0 eV, 0.70 at 2.9 eV and 3.7 at 6.3 eV.", "Light of 589 nm lies above the direct gap, so the index there is the real part of a complex one, which we haven't tested and which can change fast with the wavelength. The mean index doesn't rise from 656 nm to 486, where it is 2.12 and 1.80, so it has no Abbe number.", "Sunlight (AM1.5G) offers 48.7 mA/cm² above the band gap of 0.99 eV, of which a film 500 nm thick on a mirror, with no reflection at its front, absorbs 31.4. With only the radiative loss of a perfect absorber with that gap, a film's efficiency would be 20.0%. That is as uncertain as the absorption near the edge.", "The shift exceeds the gap that it corrects, so the strength of the absorption near the edge is uncertain. If p, d or f levels of Sb form a band edge, spin–orbit coupling mixes them, which can brighten a weak or forbidden transition, though not one that parity forbids, and can shrink the spread between polarisations.", "The remaining notes are on the crystal's structure and ground state.", "In r²SCAN+rVV10, a gap as narrow as this crystal's is often half the real one, or less."]}, "run_times": {"this_property": ["HSE06 single point (18 atoms, 32 k-points): 32 s on 32 vCPUs (Intel Xeon).", "r²SCAN+rVV10 single point with independent-particle optics (18 atoms, 64 k-points, 176 bands, k·p interpolation between the k-points): 3.6 min on 4 vCPUs (Intel Xeon).", "r²SCAN+rVV10 single point with independent-particle optics (18 atoms, 64 k-points, 1 k-point for the optics, 24 empty bands): 88 s on 4 vCPUs (Intel Xeon).", "Together these used 37 vCPU-minutes."]}}